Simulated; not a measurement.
{"property": "how strain changes a hop's barrier", "host": "polar orthorhombic HfO2", "formula": "HfO2", "defect": "an interstitial Au", "symbol": "Au_i", "method": "Plane-wave PAW DFT, in a supercell of 144 sites with one k-point away from Γ, Gaussian smearing of 0.01 eV and no symmetry, at 0 K and without vibrations, dispersion or spin–orbit coupling. The starts are the lowest form and the highest saddle of the lowest path for long-range travel that a search with elastic bands had found in r²SCAN, without strain and with an older build. r²SCAN relaxed the atoms to 0.005 eV/Å without strain, and to 0.01 at each strain of the series. The saddle, to twice those forces, came from a minimum-mode search that tested its curvature and order once but not its ends, and was mostly followed by relaxations across that mode and our own Newton steps along it. HSE06 and PBEsol each moved the atoms again, without strain. Each method has its own lattice and elastic constants, and its cutoff's middle is 570 eV in r²SCAN, 510 eV in HSE06 and 510 eV in PBEsol. Each relaxed cell was searched for lower electronic states. A strained one starts from the unstrained structure and magnetic order, so another form may come lower under strain. Dipoles come from the stress less the perfect supercell's, averaged over the defect's own symmetry. Charged formation energies have Kumagai and Oba's correction, with r²SCAN's static permittivity and its slope in the strain. Their dipoles take the band edge's own slope, in place of the program's estimated offset. A barrier is a plain difference of energies.", "known_error": "This kind missed its check against measurements. The main methods missed five measured migration volumes, all small, by 93% of their mean size on average. Only one was in a host with a gap, germanium, where r²SCAN has the right sign but over twice the size. No saddle's anisotropy was checked. A migration volume can depend on the supercell's size, mostly in oxides and Ge. In r²SCAN a larger supercell changed 13 of 77 migration volumes by over 10% and 0.5 Å³, with a median of 19% among those. Ten of them were among the 32 in oxides, and two among the five in Ge.", "definitions": "Strain and stress are positive in tension. The conventional cell's a lies along x and its b in the plane of x and y, and tensors are listed as xx, yy, zz, yz, xz and xy. The elastic dipole is minus the formation energy's slope in the strain, with the atoms' chemical potentials fixed. The relaxation volume is that energy's slope in the pressure, where 1 Å³ is 6.24 meV/GPa. It's the crystal's change of volume at a fixed number of sites. An atom's listed neighbours are only its nearest, and may leave out bonds that are over about a tenth longer. A charged defect's values depend on where its electrons go, and have the Fermi level tied to the valence band's top unless they name the conduction band. Where a strain splits either edge, dipoles and slopes take its mean. The barrier is the saddle's energy over the lowest form's, which needn't lie beside it, and leaves out the defect's formation. The migration dipole is the saddle's less the mean over the lowest form's orientations, and a positive migration volume means that pressure raises the barrier. Under biaxial strain the crystal is a film on the named plane with a free face, and under uniaxial stress a bar along the named direction with free sides, both by linear elasticity.", "notes": ["Another saddle on the path lay within 0.15 eV of this one, and could become the highest under strain.", "Another path's top lay within 0.15 eV of this saddle, and could come lower under strain.", "This charge needn't be the stable one at a given Fermi level.", "Without strain, one such path runs only along one line, or any equivalent one, and the search found none as low that spreads further."], "host_crystal": {"space_group": "Pca2_1", "a_b_c_Å": {"r²SCAN": [5.246, 5.03, 5.059], "HSE06": [5.245, 5.034, 5.061], "PBEsol": [5.228, 5.018, 5.042]}, "volume_per_atom_Å3": {"r²SCAN": 11.12, "HSE06": 11.14, "PBEsol": 11.02}, "bulk_modulus_GPa": {"r²SCAN": 223, "HSE06": 222, "PBEsol": 222}, "elastic_constants_in_r²SCAN_GPa": {"C11": 391, "C12": 149, "C13": 112, "C22": 419, "C23": 134, "C33": 411, "C44": 98, "C55": 94, "C66": 138}, "band_gap_eV": {"r²SCAN": 4.94, "HSE06": 6.09, "PBEsol": 4.34}, "gap_under_pressure_meV_per_GPa": {"r²SCAN": 11.1, "HSE06": 8.8, "PBEsol": 11.4}}, "lowest_form": {"charge": 3, "net_spin_μB": 0, "structure_in_r²SCAN": {"point_group_within_0.1_Å": "1", "in_words": "One Au lies between the sites, with 4 O at 1.95 to 2.01 Å and 3 Hf at 2.64 to 2.79 Å. The host's other largest moves are Hf by 0.41 Å, O by 0.38 Å and Hf by 0.36 Å.", "nearest_atoms_Å": ["Au 0.00 0.00 0.00", "O 1.30 1.01 -1.05", "O -1.16 -1.31 0.85", "O -0.43 -1.19 -1.53", "O -0.03 1.39 1.46", "Hf -2.63 -0.08 -0.24", "Hf 0.96 -0.19 2.55", "Hf 0.46 -2.75 -0.17"]}, "Bader_charges_and_volumes_in_r²SCAN": "Au +1.01 e and 12.6 Å³; the perfect host's Hf +2.74 e and 9.8 Å³; the perfect host's O -1.37 e and 11.8 Å³", "elastic_dipole_eV": {"r²SCAN": [47.3, 27.8, 24.5, 0.0, 3.2, -4.5], "HSE06": [48.6, 27.6, 25.2, 0.3, 2.6, -4.9], "PBEsol": [43.6, 25.9, 22.5, 0.0, 3.4, -4.0]}, "relaxation_volume_Å3": {"r²SCAN": 24.2, "HSE06": 25.0, "PBEsol": 22.0}, "relaxation_volume_with_the_Fermi_level_at_the_conduction_band_Å3": {"r²SCAN": 29.5, "HSE06": 29.2, "PBEsol": 27.5}}, "saddle": {"charge": 3, "net_spin_μB": 0, "structure_in_r²SCAN": {"point_group_within_0.1_Å": "1", "in_words": "One Au lies between the sites, with 3 O at 1.94 to 2.05 Å and 2 Hf at 2.49 to 2.57 Å. One O has 1 Au at 1.95 Å and 3 Hf at 2.12 to 2.21 Å, and lies 0.72 Å from a site of O, which in the perfect crystal has 4 neighbours at a mean 2.18 Å. The host's other largest moves are Hf by 0.66 Å, Hf by 0.45 Å, O by 0.44 Å and O by 0.41 Å.", "nearest_atoms_Å": ["O 0.39 -0.88 -0.14", "Au -0.39 0.88 0.14", "O -1.04 2.52 0.93", "O 1.48 1.50 0.69", "Hf 0.97 -1.96 1.59", "Hf -1.28 -1.89 -1.06", "Hf 1.64 0.46 -1.38", "O 2.81 -0.57 0.04", "Hf -2.07 0.61 1.96"]}, "Bader_charges_and_volumes_in_r²SCAN": "Au +0.95 e and 13.5 Å³; O -1.14 e and 9.5 Å³", "elastic_dipole_eV": {"r²SCAN": [42.6, 28.2, 31.0, 3.1, -16.9, -1.8], "HSE06": [43.5, 27.7, 31.7, 2.7, -17.2, -2.2], "PBEsol": [39.6, 26.3, 29.0, 3.2, -16.1, -1.6]}, "relaxation_volume_Å3": {"r²SCAN": 24.7, "HSE06": 25.3, "PBEsol": 22.9}, "relaxation_volume_with_the_Fermi_level_at_the_conduction_band_Å3": {"r²SCAN": 30.0, "HSE06": 29.5, "PBEsol": 28.4}}, "hop": {"largest_moves_between_its_ends": "Au by (-0.2, 1.2, -0.9) Å, O by (-0.8, -0.5, 0.1) Å and O by (-0.6, 0.5, 0.3) Å", "barrier_eV": {"r²SCAN": 2.02, "HSE06": 2.22, "PBEsol": 1.93}, "migration_dipole_eV": {"r²SCAN": [-4.7, 0.4, 6.6, 3.1, -16.9, -1.8], "HSE06": [-5.0, 0.1, 6.5, 2.7, -17.2, -2.2], "PBEsol": [-3.9, 0.5, 6.6, 3.2, -16.1, -1.6]}, "migration_volume_Å3": {"r²SCAN": 0.5, "HSE06": 0.3, "PBEsol": 0.9}, "slopes_of_the_barrier": {"meV_per_%_of_biaxial_strain": {"(0 0 1)": {"r²SCAN": 83, "HSE06": 87, "PBEsol": 77}}, "meV_per_%_of_strain_under_uniaxial_stress": {"[1 0 0]": {"r²SCAN": 60, "HSE06": 61, "PBEsol": 53}}}, "classical_rates_with_an_assumed_prefactor_of_1e13_per_s": {"at_400_°C": {"log10_of_hops_per_s": {"r²SCAN": -2.1, "HSE06": -3.6, "PBEsol": -1.4}, "factor_at_1_GPa_of_pressure": {"r²SCAN": 0.94, "HSE06": 0.97, "PBEsol": 0.91}, "range_of_the_methods_in_decades": 2.2}}}, "agreement_of_the_methods": "Each of the defect's volumes and slopes has 3 methods. Of the 7 that aren't close to zero, they agree on every sign, and their range is a median 12% of the largest size.", "series_in_r²SCAN": {"hydrostatic_pressure": {"volume_change_%": [-1.5, 0.0, 1.5], "pressure_GPa": [3.49, 0.0, -3.19], "lowest_form": {"mean_distance_from_Au_to_its_4_nearest_O_Å": [1.97, 1.975, 1.98]}, "saddle": {"mean_distance_from_Au_to_its_3_nearest_O_Å": [1.977, 1.978, 1.981]}, "barrier_eV": [2.038, 2.021, 2.015]}, "biaxial_strain_on_(0 0 1)": {"strain_%": [-2.0, -1.0, 0.0, 1.0, 2.0], "stress_GPa": [-10.48, -5.03, 0.0, 4.53, 8.4], "volume_change_per_unit_strain": 1.4, "lowest_form": {"mean_distance_from_Au_to_its_4_nearest_O_Å": [1.968, 1.971, 1.975, 1.979, 1.985]}, "saddle": {"mean_distance_from_Au_to_its_3_nearest_O_Å": [1.973, 1.975, 1.978, 1.983, 1.988]}, "barrier_eV": [1.857, 1.941, 2.021, 2.105, 2.189]}, "uniaxial_stress_along_[1 0 0]": {"strain_%": [-1.0, 0.0, 1.0], "stress_GPa": [-3.38, 0.0, 3.15], "volume_change_per_unit_strain": 0.52, "lowest_form": {"mean_distance_from_Au_to_its_4_nearest_O_Å": [1.974, 1.975, 1.975]}, "saddle": {"mean_distance_from_Au_to_its_3_nearest_O_Å": [1.977, 1.978, 1.98]}, "barrier_eV": [1.964, 2.021, 2.082]}}, "run_times": ["r²SCAN relaxation and search for lower states of the perfect supercell, in the DFT code (144 atoms): 171 s on 16 vCPUs (AMD EPYC).", "r²SCAN relaxation and search for lower states, in the DFT code (145 atoms): 249 s on 16 vCPUs (Intel Xeon).", "r²SCAN relaxations and searches for lower states under strain of the perfect supercell, in the DFT code, 3 runs (144 atoms): 252 to 462 s each on 16 vCPUs (AMD EPYC).", "r²SCAN relaxations and searches for lower states under strain, in the DFT code (145 atoms): 3,972 s on 16 vCPUs (Intel Xeon).", "r²SCAN saddle search and search for lower states, in the DFT code (145 atoms): 980 s on 16 vCPUs (Intel Xeon).", "r²SCAN saddle searches and searches for lower states under strain, in the DFT code (145 atoms): 3,441 s on 16 vCPUs (Intel Xeon).", "HSE06 relaxation and search for lower states of the perfect supercell, in the DFT code (144 atoms): 43 s on one H200.", "HSE06 relaxation and search for lower states, in the DFT code (145 atoms): 2,155 s on 16 vCPUs (Intel Xeon 6975P-C).", "HSE06 saddle search and search for lower states, in the DFT code (145 atoms): 8,740 s on 16 vCPUs (AMD EPYC 9755).", "PBEsol relaxation and search for lower states of the perfect supercell, in the DFT code (144 atoms): 105 s on 8 vCPUs (AMD EPYC).", "PBEsol relaxation and search for lower states, in the DFT code (145 atoms): 254 s on 8 vCPUs (Intel Xeon).", "PBEsol saddle search and search for lower states, in the DFT code (145 atoms): 245 s on 8 vCPUs (AMD EPYC)."]}